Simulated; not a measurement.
{"material": "HfH₂ on Ge(111)", "family": "metallic compounds on silicon and germanium", "design": {"semiconductor": "Ge", "face": "(111)", "contact": "HfH2"}, "name": "HfH₂ on Ge(111)", "semiconductor": "Ge", "semiconductor_face": "(111)", "contact": "HfH2", "contact_structure": "relaxed from COD 2310961", "contact_space_group": "I4/mmm", "spin": "none, so any magnetic order is left out", "terminating_element": null, "segregated_element": null, "method": "Periodic cells of alternating semiconductor and contact, each with two interfaces and its own orientation of the contact, which takes the strain. The learned potential PET-MAD chose each cell's endings and arrangement. Our DFT code then relaxed all but the semiconductor's middle in r²SCAN (PAW, 480 eV). A barrier joins r²SCAN's Fermi level to the bulk's HSE06 band edges through the electrostatic potential in that middle, with spin–orbit coupling in the valence edge. It and the interface energy are means of the cell's two interfaces. The interface energy is against the bulk semiconductor and the strained contact, whose strain energy is the learned potential's, at the chemical potentials given, which are in the middle of any range that is left free, and against the pure element for any added atoms. That with no reservoir has each cell at the potentials that favour it least, of those that the two crystals allow. A relaxation has settled once its forces are under 0.12 eV/Å and the next step promises under 0.03 eV, or once they are under 0.35 eV/Å and two steps have gained under 0.03 eV.", "check_against_measurements": {"summary": "This method failed its comparison with measurements on such contacts. Against published barriers of 12 compound contacts on Si and Ge, half of them sputtered nitrides and most with one reading, it was 0.30 eV off (root mean square). The difference between two contacts was 0.36 eV off, which is worse than the 0.26 eV of predicting none, and had the right sign in only 7 of 18 pairs that differ by 0.2 eV or more. Three of the nitrides, including the worst miss, had an amorphous layer at the interface, which the calculation lacks, but it fails without them too. SiGe and interface energies are unchecked. So these values are this method's, and aren't known to be a real contact's.", "properties": {}}, "known_limit": "In the comparison with measurements, six of the seven contacts on Ge whose electron barriers were calculated under 0.35 eV measure 0.49 to 0.60 eV. So a low calculated electron barrier on Ge, or a high one for holes, is probably not a real contact's.", "notes": ["every interface is clean and at 0 K; the search lets the outer 3 to 4 Å of each crystal mix, which for a reactive metal can take up most or all of the contact, as that may be only 11 Å thick", "the search is short and can miss the lowest arrangement, and the barriers have no image lowering or band bending", "the k-mesh is shifted to leave out the zone's centre, so states at a band's very edge aren't sampled; a negative barrier means that the Fermi level lies in the band, and its size is rough", "VASP supplied the band edges' small steps from the k-mesh to the true extrema, and the spin–orbit shift"], "caution": "Some of these results are doubtful; see the notes after them.", "electron_barrier_eV": 0.55, "hole_barrier_eV": 0.1, "hse06_band_gap_eV": 0.65, "interface_energy_J_per_m2": 0.79, "interface_energy_with_no_reservoir_J_per_m2": 1.21, "values_are": "means over the cells", "cells_without_a_result": 0, "barrier_standard_error_eV": 0.07, "barrier_standard_error_is": "from the 0.14 eV by which such a contact's cells usually scatter", "chemical_potentials_against_the_elements_eV": {"Ge": 0.0, "Hf": -0.8, "H": -0.4}, "cells": [{"contact_face": "(001)", "contact_strains_percent": [1.3, 0.3], "area_angstrom2": 97.6, "formula": "H96Ge100Hf56", "electron_barrier_eV": 0.53, "hole_barrier_eV": 0.12, "interface_energy_J_per_m2": 0.63, "k_mesh": [4, 2, 1], "largest_force_eV_per_angstrom": 0.061, "relaxation_settled": true, "thickest_mixed_layer_angstrom": 0.0, "contact_atoms": 152, "contact_atoms_over_3.6_angstrom_from_the_semiconductors": 88, "structure_from_the_learned_potential": {"lattice_angstrom": [[0.0, 6.951, 0.0], [-14.047, -3.476, 0.0], [-3.532, 0.151, 37.676]], "species": ["H", "H", "H", "H", "H", "H", "H", "H", "H", "H", "H", "H", "H", "H", "H", "H", "Hf", "Hf", "Hf", "Hf", "Hf", "Hf", "Hf", "Hf", "H", "H", "H", "H", "H", "H", "H", "H", "H", "H", "H", "H", "H", "H", "H", "H", "Hf", "Hf", "Hf", "Hf", "Hf", "Hf", "Hf", "Hf", "Ge", "Ge", "Ge", "Ge", "Ge", "Ge", "Ge", "Ge", "Ge", "Ge", "Ge", "Ge", "Ge", "Ge", "Ge", "Ge", "Ge", "Ge", "Ge", "Ge", "Ge", "Ge", "Ge", "Ge", "Ge", "Ge", "Ge", "Ge", "Ge", "Ge", "Ge", "Ge", "Ge", "Ge", "Ge", "Ge", "Ge", "Ge", "Ge", "Ge", "Ge", "Ge", "Ge", "Ge", "Ge", "Ge", "Ge", "Ge", "Ge", "Ge", "Ge", "Ge", "Ge", "Ge", "Ge", "Ge", "Ge", "Ge", "Ge", "Ge", "Ge", "Ge", "Ge", "Ge", "Ge", "Ge", "Ge", "Ge", "Ge", "Ge", "Ge", "Ge", "Ge", "Ge", "Ge", "Ge", "Ge", "Ge", "Ge", "Ge", "Ge", "Ge", "Ge", "Ge", "Ge", "Ge", "Ge", "Ge", "Ge", "Ge", "Ge", "Ge", "Ge", "Ge", "Ge", "Ge", "Ge", "Ge", "Ge", "Ge", "Hf", "Hf", "Hf", "Hf", "Hf", "Hf", "Hf", "Hf", "H", "H", "H", "H", "H", "H", "H", "H", "H", "H", "H", "H", "H", "H", "H", "H", "Hf", "Hf", "Hf", "Hf", "Hf", "Hf", "Hf", "Hf", "H", "H", "H", "H", "H", "H", "H", "H", "H", "H", "H", "H", "H", "H", "H", "H", "Hf", "Hf", "Hf", "Hf", "Hf", "Hf", "Hf", "Hf", "H", "H", "H", "H", "H", "H", "H", "H", "H", "H", "H", "H", "H", "H", "H", "H", "Hf", "Hf", "Hf", "Hf", "Hf", "Hf", "Hf", "Hf", "H", "H", "H", "H", "H", "H", "H", "H", "H", "H", "H", "H", "H", "H", "H", "H", "Hf", "Hf", "Hf", "Hf", "Hf", "Hf", "Hf", "Hf"], "cartesian_positions_angstrom": [[-7.537, -1.812, -15.607], [-0.503, 5.138, -15.602], [-7.539, 1.674, -15.606], [-0.501, 1.672, -15.601], [-11.041, -1.805, -15.58], [-4.022, 5.118, -15.619], [-11.043, 1.67, -15.58], [-4.022, 1.686, -15.618], [-12.771, -3.544, -15.575], [-9.307, -0.068, -15.579], [-5.788, -0.072, -15.603], [-12.783, -0.067, -15.578], [-9.294, 3.409, -15.581], [-2.243, -0.073, -15.599], [-2.259, 3.406, -15.592], [-5.771, 3.406, -15.595], [-7.546, -0.073, -14.537], [-0.487, -0.074, -14.532], [-11.032, 3.407, -14.495], [-4.017, -0.078, -14.569], [-11.046, -0.069, -14.493], [-7.536, 3.408, -14.525], [-0.497, 3.407, -14.52], [-4.018, 3.405, -14.491], [-4.01, 5.187, -13.464], [-0.477, 5.151, -13.424], [-7.542, -1.799, -13.428], [-9.262, 3.41, -13.417], [-2.231, 3.41, -13.491], [-5.806, 3.411, -13.492], [-12.82, -0.067, -13.413], [-9.299, -0.073, -13.411], [-11.037, 1.671, -13.394], [-12.78, -3.549, -13.409], [-2.252, -0.083, -13.474], [-5.786, -0.082, -13.476], [-11.028, -1.807, -13.393], [-7.549, 1.66, -13.441], [-0.47, 1.659, -13.436], [-4.011, 1.618, -13.482], [-2.254, 5.157, -12.299], [-5.767, -1.793, -12.301], [-12.8, 1.669, -12.234], [-9.265, -1.807, -12.238], [-9.268, 1.67, -12.254], [-12.798, -1.807, -12.25], [-5.769, 1.653, -12.346], [-2.253, 1.652, -12.346], [-4.009, 3.391, -11.348], [-7.445, 3.391, -11.068], [-0.572, 3.39, -11.067], [-11.059, -0.072, -11.041], [-11.0, 3.404, -11.038], [-7.513, -0.063, -11.029], [-0.503, -0.062, -11.028], [-4.007, -0.059, -11.051], [-1.878, 3.446, -8.76], [-6.136, 3.445, -8.76], [-11.915, -0.023, -8.653], [-10.151, 3.452, -8.653], [-7.952, -0.026, -8.593], [-0.065, -0.023, -8.593], [-4.01, -0.014, -8.59], [-4.006, 4.576, -7.881], [0.081, 4.613, -7.796], [-8.098, 4.608, -7.796], [-9.964, 1.154, -7.781], [-12.1, -2.32, -7.781], [-5.999, 1.165, -7.779], [-2.021, 1.166, -7.778], [-8.027, 4.634, -5.325], [-4.013, 4.634, -5.325], [-6.02, 1.158, -5.325], [0.0, 4.634, -5.325], [-2.007, 1.158, -5.325], [-10.033, 1.158, -5.325], [-12.04, -2.317, -5.325], [-6.02, -1.158, -4.506], [-2.007, 5.793, -4.506], [-4.013, 2.317, -4.506], [-12.04, 2.317, -4.506], [0.0, 2.317, -4.506], [-8.027, 2.317, -4.506], [-10.033, -1.158, -4.506], [-6.02, -1.158, -2.048], [-2.007, 5.793, -2.048], [-4.013, 2.317, -2.048], [-12.04, 2.317, -2.048], [0.0, 2.317, -2.048], [-8.027, 2.317, -2.048], [-10.033, -1.158, -2.048], [-4.013, 0.0, -1.229], [0.0, 6.951, -1.229], [-2.007, 3.476, -1.229], [-10.033, 3.476, -1.229], [-12.04, 0.0, -1.229], [-6.02, 3.476, -1.229], [-8.027, 0.0, -1.229], [-4.013, 0.0, 1.229], [0.0, 6.951, 1.229], [-2.007, 3.476, 1.229], [-10.033, 3.476, 1.229], [-12.04, 0.0, 1.229], [-6.02, 3.476, 1.229], [-8.027, 0.0, 1.229], [-2.007, 1.158, 2.048], [-12.04, -2.317, 2.048], [0.0, 4.634, 2.048], [-8.027, 4.634, 2.048], [-10.033, 1.158, 2.048], [-4.013, 4.634, 2.048], [-6.02, 1.158, 2.048], [-2.007, 1.158, 4.506], [-12.04, -2.317, 4.506], [0.0, 4.634, 4.506], [-8.027, 4.634, 4.506], [-10.033, 1.158, 4.506], [-4.013, 4.634, 4.506], [-6.02, 1.158, 4.506], [0.0, 2.317, 5.325], [-10.033, -1.158, 5.325], [-12.04, 2.317, 5.325], [-6.02, -1.158, 5.325], [-8.027, 2.317, 5.325], [-2.007, 5.793, 5.325], [-4.013, 2.317, 5.325], [-6.01, -1.165, 7.778], [-2.035, 5.786, 7.777], [-9.977, -1.156, 7.78], [-12.116, 2.324, 7.779], [0.071, 2.34, 7.792], [-8.111, 2.337, 7.793], [-4.024, 2.378, 7.88], [-4.023, 0.015, 8.591], [-7.966, 0.022, 8.59], [-0.082, 0.024, 8.594], [-11.926, 0.024, 8.651], [-10.164, 3.495, 8.656], [-1.889, 3.504, 8.753], [-6.159, 3.505, 8.758], [-4.022, 0.066, 11.047], [-7.531, 0.068, 11.021], [-0.525, 7.02, 11.025], [-11.083, 0.082, 11.034], [-11.026, 3.558, 11.038], [-4.021, 3.57, 11.379], [-0.596, 3.572, 11.059], [-7.461, 3.57, 11.062], [-5.788, 5.31, 12.344], [-2.269, 5.312, 12.353], [-9.289, 5.294, 12.244], [-12.821, 1.819, 12.249], [-12.824, -1.656, 12.227], [-9.287, 1.818, 12.221], [-2.271, 1.8, 12.302], [-5.785, 1.8, 12.289], [-4.033, 5.342, 13.484], [-7.574, 5.302, 13.435], [-0.49, 5.303, 13.442], [-11.063, -1.655, 13.388], [-2.27, 7.048, 13.48], [-5.804, 0.097, 13.474], [-2.248, 3.549, 13.496], [-11.049, 1.819, 13.388], [-5.825, 3.547, 13.488], [-9.323, 0.09, 13.403], [-12.803, 3.566, 13.408], [-9.282, 3.555, 13.409], [-12.843, 0.08, 13.413], [-0.498, 1.813, 13.426], [-7.566, 1.81, 13.418], [-4.033, 1.77, 13.463], [-4.038, 3.552, 14.487], [-7.557, 3.552, 14.511], [-0.517, 3.554, 14.521], [-4.037, 0.086, 14.566], [-11.053, 3.557, 14.484], [-7.568, 0.083, 14.525], [-11.068, 0.081, 14.484], [-0.506, 7.036, 14.532], [-5.795, 3.555, 15.588], [-2.282, 3.556, 15.593], [-5.813, 0.082, 15.595], [-9.317, 3.556, 15.571], [-2.264, 7.035, 15.6], [-12.803, 0.082, 15.577], [-12.79, 3.559, 15.574], [-9.33, 0.081, 15.57], [-4.038, 5.274, 15.616], [-4.037, 1.841, 15.617], [-7.558, 5.289, 15.595], [-7.556, 1.824, 15.597], [-0.521, 1.824, 15.604], [-0.519, 5.292, 15.603], [-11.062, 1.821, 15.573], [-11.064, -1.656, 15.573], [-2.28, 1.822, 16.677], [-5.801, 1.82, 16.672], [-9.316, 1.817, 16.656], [-12.812, 1.82, 16.66], [-2.28, 5.292, 16.676], [-5.801, 5.29, 16.67], [-9.316, 5.293, 16.655], [-12.812, -1.656, 16.661], [-4.041, 1.822, 17.754], [-7.562, 1.816, 17.743], [-11.063, 1.819, 17.741], [-0.518, 5.297, 17.752], [-4.041, 5.291, 17.754], [-7.562, 5.293, 17.743], [-11.063, -1.656, 17.741], [-0.518, 1.821, 17.753], [-2.276, 7.034, 17.771], [-5.795, 0.08, 17.766], [-9.312, 0.081, 17.753], [-12.82, 0.083, 17.757], [-2.282, 3.559, 17.771], [-5.791, 3.557, 17.765], [-9.308, 3.556, 17.752], [-12.816, 3.559, 17.758], [-4.038, 0.08, 18.839], [-7.556, 0.078, 18.831], [-11.068, 0.08, 18.83], [-0.527, 3.558, 18.839], [-4.039, 3.556, 18.841], [-7.555, 3.553, 18.828], [-11.065, 3.556, 18.83], [-0.524, 7.034, 18.839], [-5.796, 0.079, 19.906], [-9.314, 0.08, 19.902], [-12.82, 0.083, 19.914], [-2.282, 3.558, 19.919], [-5.8, 3.554, 19.906], [-9.308, 3.555, 19.901], [-12.815, 3.559, 19.914], [-2.278, 7.034, 19.918], [-4.029, 5.295, 19.928], [-7.55, 5.289, 19.917], [-11.07, -1.656, 19.919], [-0.526, 1.822, 19.93], [-4.029, 1.818, 19.928], [-7.55, 1.82, 19.918], [-11.07, 1.82, 19.92], [-0.526, 5.297, 19.93], [-5.793, 5.288, 20.998], [-9.312, 5.289, 20.994], [-12.825, -1.655, 21.008], [-2.277, 1.819, 21.013], [-5.793, 1.819, 21.0], [-9.313, 1.819, 20.995], [-12.825, 1.82, 21.009], [-2.277, 5.295, 21.012]]}, "structure_relaxed_in_r2scan": {"lattice_angstrom": [[0.0, 6.951, 0.0], [-14.047, -3.476, 0.0], [-3.532, 0.166, 37.494]], "species": ["H", "H", "H", "H", "H", "H", "H", "H", "H", "H", "H", "H", "H", "H", "H", "H", "Hf", "Hf", "Hf", "Hf", "Hf", "Hf", "Hf", "Hf", "H", "H", "H", "H", "H", "H", "H", "H", "H", "H", "H", "H", "H", "H", "H", "H", "Hf", "Hf", "Hf", "Hf", "Hf", "Hf", "Hf", "Hf", "Ge", "Ge", "Ge", "Ge", "Ge", "Ge", "Ge", "Ge", "Ge", "Ge", "Ge", "Ge", "Ge", "Ge", "Ge", "Ge", "Ge", "Ge", "Ge", "Ge", "Ge", "Ge", "Ge", "Ge", "Ge", "Ge", "Ge", "Ge", "Ge", "Ge", "Ge", "Ge", "Ge", "Ge", "Ge", "Ge", "Ge", "Ge", "Ge", "Ge", "Ge", "Ge", "Ge", "Ge", "Ge", "Ge", "Ge", "Ge", "Ge", "Ge", "Ge", "Ge", "Ge", "Ge", "Ge", "Ge", "Ge", "Ge", "Ge", "Ge", "Ge", "Ge", "Ge", "Ge", "Ge", "Ge", "Ge", "Ge", "Ge", "Ge", "Ge", "Ge", "Ge", "Ge", "Ge", "Ge", "Ge", "Ge", "Ge", "Ge", "Ge", "Ge", "Ge", "Ge", "Ge", "Ge", "Ge", "Ge", "Ge", "Ge", "Ge", "Ge", "Ge", "Ge", "Ge", "Ge", "Ge", "Ge", "Ge", "Ge", "Hf", "Hf", "Hf", "Hf", "Hf", "Hf", "Hf", "Hf", "H", "H", "H", "H", "H", "H", "H", "H", "H", "H", "H", "H", "H", "H", "H", "H", "Hf", "Hf", "Hf", "Hf", "Hf", "Hf", "Hf", "Hf", "H", "H", "H", "H", "H", "H", "H", "H", "H", "H", "H", "H", "H", "H", "H", "H", "Hf", "Hf", "Hf", "Hf", "Hf", "Hf", "Hf", "Hf", "H", "H", "H", "H", "H", "H", "H", "H", "H", "H", "H", "H", "H", "H", "H", "H", "Hf", "Hf", "Hf", "Hf", "Hf", "Hf", "Hf", "Hf", "H", "H", "H", "H", "H", "H", "H", "H", "H", "H", "H", "H", "H", "H", "H", "H", "Hf", "Hf", "Hf", "Hf", "Hf", "Hf", "Hf", "Hf"], "cartesian_positions_angstrom": [[-7.528, -1.825, -15.548], [-0.501, 5.135, -15.538], [-7.536, 1.651, -15.548], [-0.501, 1.656, -15.539], [-11.036, -1.819, -15.497], [-4.02, 5.101, -15.577], [-11.036, 1.655, -15.497], [-4.023, 1.68, -15.576], [-12.757, -3.558, -15.497], [-9.326, -0.083, -15.506], [-5.806, -0.09, -15.559], [-12.787, -0.081, -15.502], [-9.292, 3.389, -15.51], [-2.228, -0.085, -15.55], [-2.268, 3.395, -15.546], [-5.767, 3.392, -15.554], [-7.56, -0.092, -14.484], [-0.474, -0.084, -14.47], [-11.014, 3.392, -14.408], [-4.017, -0.091, -14.565], [-11.062, -0.082, -14.407], [-7.514, 3.391, -14.479], [-0.52, 3.398, -14.472], [-4.019, 3.396, -14.437], [-4.016, 5.168, -13.442], [-0.492, 5.137, -13.376], [-7.534, -1.822, -13.388], [-9.234, 3.385, -13.357], [-2.252, 3.402, -13.45], [-5.785, 3.399, -13.455], [-12.842, -0.074, -13.352], [-9.31, -0.084, -13.346], [-11.036, 1.656, -13.316], [-12.764, -3.566, -13.34], [-2.25, -0.101, -13.453], [-5.788, -0.102, -13.46], [-11.041, -1.822, -13.322], [-7.548, 1.645, -13.402], [-0.493, 1.652, -13.394], [-4.019, 1.614, -13.466], [-2.272, 5.144, -12.326], [-5.758, -1.807, -12.332], [-12.809, 1.649, -12.19], [-9.264, -1.832, -12.224], [-9.252, 1.659, -12.208], [-12.825, -1.813, -12.23], [-5.766, 1.632, -12.393], [-2.279, 1.636, -12.385], [-4.022, 3.365, -11.26], [-7.395, 3.374, -11.037], [-0.635, 3.372, -11.034], [-11.079, -0.096, -10.995], [-10.99, 3.393, -10.993], [-7.503, -0.089, -11.013], [-0.528, -0.077, -11.012], [-4.02, -0.069, -11.067], [-1.845, 3.426, -8.748], [-6.183, 3.422, -8.749], [-11.894, -0.033, -8.622], [-10.18, 3.442, -8.618], [-7.948, -0.036, -8.591], [-0.082, -0.033, -8.59], [-4.015, -0.026, -8.615], [-4.013, 4.552, -7.924], [0.085, 4.604, -7.79], [-8.111, 4.601, -7.788], [-9.954, 1.141, -7.77], [-12.121, -2.334, -7.77], [-5.996, 1.142, -7.778], [-2.033, 1.144, -7.779], [-8.027, 4.634, -5.325], [-4.013, 4.634, -5.325], [-6.02, 1.158, -5.325], [0.0, 4.634, -5.325], [-2.007, 1.158, -5.325], [-10.033, 1.158, -5.325], [-12.04, -2.317, -5.325], [-6.02, -1.158, -4.506], [-2.007, 5.793, -4.506], [-4.013, 2.317, -4.506], [-12.04, 2.317, -4.506], [0.0, 2.317, -4.506], [-8.027, 2.317, -4.506], [-10.033, -1.158, -4.506], [-6.02, -1.158, -2.048], [-2.007, 5.793, -2.048], [-4.013, 2.317, -2.048], [-12.04, 2.317, -2.048], [0.0, 2.317, -2.048], [-8.027, 2.317, -2.048], [-10.033, -1.158, -2.048], [-4.013, 0.0, -1.229], [0.0, 6.951, -1.229], [-2.007, 3.476, -1.229], [-10.033, 3.476, -1.229], [-12.04, 0.0, -1.229], [-6.02, 3.476, -1.229], [-8.027, 0.0, -1.229], [-4.013, 0.0, 1.229], [0.0, 6.951, 1.229], [-2.007, 3.476, 1.229], [-10.033, 3.476, 1.229], [-12.04, 0.0, 1.229], [-6.02, 3.476, 1.229], [-8.027, 0.0, 1.229], [-2.007, 1.158, 2.048], [-12.04, -2.317, 2.048], [0.0, 4.634, 2.048], [-8.027, 4.634, 2.048], [-10.033, 1.158, 2.048], [-4.013, 4.634, 2.048], [-6.02, 1.158, 2.048], [-2.007, 1.158, 4.506], [-12.04, -2.317, 4.506], [0.0, 4.634, 4.506], [-8.027, 4.634, 4.506], [-10.033, 1.158, 4.506], [-4.013, 4.634, 4.506], [-6.02, 1.158, 4.506], [0.0, 2.317, 5.325], [-10.033, -1.158, 5.325], [-12.04, 2.317, 5.325], [-6.02, -1.158, 5.325], [-8.027, 2.317, 5.325], [-2.007, 5.793, 5.325], [-4.013, 2.317, 5.325], [-6.003, -1.143, 7.784], [-2.038, 5.809, 7.784], [-9.96, -1.141, 7.774], [-12.126, 2.336, 7.774], [0.079, 2.35, 7.793], [-8.119, 2.348, 7.795], [-4.021, 2.398, 7.931], [-4.021, 0.025, 8.626], [-7.954, 0.034, 8.601], [-0.088, 0.036, 8.603], [-11.9, 0.034, 8.626], [-10.188, 3.511, 8.633], [-1.85, 3.528, 8.754], [-6.19, 3.527, 8.76], [-4.029, 0.067, 11.082], [-7.52, 0.076, 11.03], [-0.542, 7.04, 11.029], [-11.105, 0.082, 11.009], [-11.01, 3.572, 11.01], [-4.029, 3.585, 11.272], [-0.654, 3.576, 11.054], [-7.408, 3.579, 11.053], [-5.77, 5.316, 12.411], [-2.284, 5.319, 12.415], [-9.269, 5.287, 12.253], [-12.843, 1.816, 12.23], [-12.83, -1.645, 12.246], [-9.284, 1.826, 12.213], [-2.292, 1.806, 12.353], [-5.776, 1.805, 12.351], [-4.029, 5.337, 13.493], [-7.556, 5.299, 13.422], [-0.501, 5.306, 13.427], [-11.054, -1.655, 13.347], [-2.262, 7.053, 13.485], [-5.802, 0.1, 13.481], [-2.267, 3.552, 13.48], [-11.059, 1.82, 13.341], [-5.798, 3.549, 13.478], [-9.333, 0.09, 13.366], [-12.786, 3.56, 13.371], [-9.254, 3.549, 13.378], [-12.863, 0.09, 13.382], [-0.515, 1.82, 13.412], [-7.556, 1.813, 13.403], [-4.033, 1.783, 13.467], [-4.032, 3.554, 14.466], [-7.531, 3.552, 14.502], [-0.537, 3.559, 14.508], [-4.033, 0.09, 14.595], [-11.035, 3.557, 14.436], [-7.578, 0.083, 14.501], [-11.083, 0.082, 14.436], [-0.491, 7.042, 14.512], [-5.783, 3.555, 15.578], [-2.284, 3.558, 15.585], [-5.823, 0.084, 15.582], [-9.311, 3.555, 15.534], [-2.245, 7.04, 15.59], [-12.806, 0.085, 15.54], [-12.772, 3.558, 15.536], [-9.342, 0.081, 15.528], [-4.03, 5.27, 15.607], [-4.032, 1.849, 15.608], [-7.552, 5.294, 15.571], [-7.551, 1.816, 15.57], [-0.525, 1.824, 15.579], [-0.516, 5.3, 15.578], [-11.063, 1.819, 15.528], [-11.063, -1.657, 15.528], [-2.275, 1.827, 16.663], [-5.795, 1.822, 16.652], [-9.315, 1.816, 16.61], [-12.806, 1.822, 16.62], [-2.272, 5.296, 16.653], [-5.793, 5.294, 16.646], [-9.314, 5.295, 16.608], [-12.809, -1.654, 16.616], [-4.036, 1.834, 17.709], [-7.565, 1.81, 17.683], [-11.06, 1.818, 17.678], [-0.508, 5.299, 17.702], [-4.033, 5.284, 17.706], [-7.563, 5.301, 17.68], [-11.062, -1.659, 17.676], [-0.508, 1.82, 17.702], [-2.263, 7.034, 17.726], [-5.797, 0.08, 17.718], [-9.317, 0.08, 17.689], [-12.826, 0.083, 17.696], [-2.289, 3.563, 17.726], [-5.774, 3.559, 17.712], [-9.311, 3.555, 17.683], [-12.812, 3.56, 17.697], [-4.027, 0.084, 18.765], [-7.559, 0.08, 18.764], [-11.074, 0.079, 18.753], [-0.527, 3.558, 18.773], [-4.035, 3.559, 18.793], [-7.551, 3.556, 18.736], [-11.059, 3.556, 18.755], [-0.511, 7.036, 18.776], [-5.789, 0.083, 19.811], [-9.322, 0.08, 19.803], [-12.82, 0.079, 19.831], [-2.275, 3.56, 19.846], [-5.811, 3.556, 19.816], [-9.297, 3.552, 19.802], [-12.806, 3.557, 19.833], [-2.269, 7.035, 19.84], [-4.02, 5.304, 19.846], [-7.548, 5.28, 19.82], [-11.077, -1.656, 19.827], [-0.524, 1.822, 19.853], [-4.022, 1.814, 19.849], [-7.552, 1.831, 19.822], [-11.077, 1.816, 19.826], [-0.526, 5.296, 19.85], [-5.79, 5.294, 20.875], [-9.309, 5.288, 20.864], [-12.822, -1.657, 20.91], [-2.27, 1.82, 20.919], [-5.792, 1.822, 20.881], [-9.313, 1.82, 20.873], [-12.825, 1.817, 20.906], [-2.27, 5.299, 20.917]]}}, {"contact_face": "(001)", "contact_strains_percent": [0.3, -3.5], "area_angstrom2": 69.7, "formula": "H60Ge72Hf36", "electron_barrier_eV": 0.61, "hole_barrier_eV": 0.04, "interface_energy_J_per_m2": 0.76, "k_mesh": [4, 4, 1], "largest_force_eV_per_angstrom": 0.087, "relaxation_settled": true, "thickest_mixed_layer_angstrom": 0.0, "contact_atoms": 96, "contact_atoms_over_3.6_angstrom_from_the_semiconductors": 58, "structure_from_the_learned_potential": {"lattice_angstrom": [[0.0, 6.951, 0.0], [-10.033, -3.476, 0.0], [-3.357, 1.833, 36.211]], "species": ["Hf", "Hf", "Hf", "Hf", "Hf", "Hf", "H", "H", "H", "H", "H", "H", "H", "H", "H", "H", "H", "H", "Hf", "Hf", "Hf", "Hf", "Hf", "Hf", "Ge", "Ge", "Ge", "Ge", "Ge", "Ge", "Ge", "Ge", "Ge", "Ge", "Ge", "Ge", "Ge", "Ge", "Ge", "Ge", "Ge", "Ge", "Ge", "Ge", "Ge", "Ge", "Ge", "Ge", "Ge", "Ge", "Ge", "Ge", "Ge", "Ge", "Ge", "Ge", "Ge", "Ge", "Ge", "Ge", "Ge", "Ge", "Ge", "Ge", "Ge", "Ge", "Ge", "Ge", "Ge", "Ge", "Ge", "Ge", "Ge", "Ge", "Ge", "Ge", "Ge", "Ge", "Ge", "Ge", "Ge", "Ge", "Ge", "Ge", "Ge", "Ge", "Ge", "Ge", "Ge", "Ge", "Ge", "Ge", "Ge", "Ge", "Ge", "Ge", "Hf", "Hf", "Hf", "Hf", "Hf", "Hf", "H", "H", "H", "H", "H", "H", "H", "H", "H", "H", "H", "H", "Hf", "Hf", "Hf", "Hf", "Hf", "Hf", "H", "H", "H", "H", "H", "H", "H", "H", "H", "H", "H", "H", "Hf", "Hf", "Hf", "Hf", "Hf", "Hf", "H", "H", "H", "H", "H", "H", "H", "H", "H", "H", "H", "H", "Hf", "Hf", "Hf", "Hf", "Hf", "Hf", "H", "H", "H", "H", "H", "H", "H", "H", "H", "H", "H", "H"], "cartesian_positions_angstrom": [[-9.702, 3.439, -14.785], [-6.328, 3.438, -14.786], [-2.993, 3.44, -14.746], [-3.003, -0.036, -14.746], [-6.335, -0.034, -14.749], [-9.695, -0.033, -14.748], [-6.321, 1.728, -13.653], [-9.698, 1.728, -13.651], [-9.703, -1.795, -13.66], [-6.317, -1.797, -13.663], [-2.996, 1.702, -13.611], [-2.988, 5.178, -13.612], [-8.017, -0.028, -13.628], [-8.015, 3.437, -13.633], [-4.67, -0.032, -13.575], [-1.327, 3.444, -13.572], [-1.334, -0.037, -13.569], [-4.665, 3.439, -13.57], [-8.009, 1.733, -12.475], [-8.009, -1.8, -12.504], [-1.309, 5.183, -12.395], [-4.677, 1.707, -12.398], [-1.312, 1.697, -12.407], [-4.674, 5.173, -12.412], [-9.584, -0.045, -11.155], [-6.427, -0.045, -11.163], [-2.942, 3.432, -11.04], [-3.043, -0.044, -11.04], [-9.665, 3.446, -11.035], [-6.347, 3.447, -11.035], [-8.025, -0.064, -8.824], [-3.906, -0.03, -8.65], [-2.103, 3.447, -8.648], [-9.975, 3.45, -8.585], [-6.067, 3.453, -8.585], [-10.043, 1.11, -7.836], [-6.001, 1.112, -7.841], [-1.958, 1.147, -7.776], [-4.053, 4.623, -7.774], [-8.023, -2.31, -7.768], [-8.027, -2.317, -5.325], [-4.013, 4.634, -5.325], [-6.02, 1.158, -5.325], [0.0, 4.634, -5.325], [-2.007, 1.158, -5.325], [-6.02, -1.158, -4.506], [-2.007, 5.793, -4.506], [-4.013, 2.317, -4.506], [-8.027, 2.317, -4.506], [0.0, 2.317, -4.506], [-6.02, -1.158, -2.048], [-2.007, 5.793, -2.048], [-4.013, 2.317, -2.048], [-8.027, 2.317, -2.048], [0.0, 2.317, -2.048], [-4.013, 0.0, -1.229], [0.0, 6.951, -1.229], [-2.007, 3.476, -1.229], [-6.02, 3.476, -1.229], [-8.027, 0.0, -1.229], [-4.013, 0.0, 1.229], [0.0, 6.951, 1.229], [-2.007, 3.476, 1.229], [-6.02, 3.476, 1.229], [-8.027, 0.0, 1.229], [-2.007, 1.158, 2.048], [-8.027, -2.317, 2.048], [0.0, 4.634, 2.048], [-4.013, 4.634, 2.048], [-6.02, 1.158, 2.048], [-2.007, 1.158, 4.506], [-8.027, -2.317, 4.506], [0.0, 4.634, 4.506], [-4.013, 4.634, 4.506], [-6.02, 1.158, 4.506], [0.0, 2.317, 5.325], [-6.02, -1.158, 5.325], [-8.027, 2.317, 5.325], [-2.007, 5.793, 5.325], [-4.013, 2.317, 5.325], [-6.049, -1.159, 7.77], [-10.013, -1.159, 7.773], [-2.065, 5.818, 7.781], [-3.966, 2.344, 7.782], [-8.034, 2.372, 7.889], [-8.03, 0.014, 8.61], [-4.104, 0.032, 8.594], [-1.928, 3.507, 8.593], [-0.124, 0.038, 8.735], [-5.912, 3.514, 8.731], [-1.376, 3.537, 11.016], [-4.646, 0.059, 11.018], [-8.02, 0.052, 11.064], [-4.754, 3.557, 11.062], [-1.268, 0.078, 11.072], [-8.015, 3.552, 11.36], [-3.016, 1.806, 12.399], [-3.008, 5.281, 12.402], [-9.715, -1.648, 12.466], [-6.335, -1.646, 12.476], [-9.711, 1.777, 12.429], [-6.337, 1.776, 12.437], [-3.007, 0.072, 13.573], [-3.026, 3.546, 13.574], [-9.716, 0.077, 13.614], [-6.347, 0.078, 13.62], [-9.737, 3.537, 13.614], [-6.323, 3.538, 13.621], [-1.369, 1.815, 13.646], [-1.355, 5.273, 13.638], [-4.654, 5.289, 13.651], [-4.666, 1.799, 13.643], [-8.03, -1.627, 13.674], [-8.029, 1.758, 13.659], [-8.032, 3.536, 14.715], [-1.347, 0.065, 14.76], [-4.681, 3.54, 14.766], [-1.358, 3.543, 14.773], [-4.671, 0.068, 14.776], [-8.033, 0.068, 14.79], [-8.03, 1.824, 15.85], [-1.343, 5.285, 15.851], [-4.682, 5.278, 15.853], [-8.03, -1.692, 15.848], [-1.344, 1.802, 15.851], [-4.683, 1.808, 15.855], [-9.696, 3.541, 15.886], [-3.009, 0.066, 15.908], [-6.35, 0.066, 15.904], [-9.714, 0.066, 15.904], [-3.017, 3.541, 15.91], [-6.366, 3.54, 15.888], [-9.703, 1.806, 16.986], [-3.015, 5.278, 16.995], [-6.361, -1.679, 16.985], [-9.702, -1.679, 16.986], [-3.014, 1.802, 16.997], [-6.361, 1.806, 16.987], [-9.699, 0.066, 18.085], [-3.014, 3.543, 18.092], [-6.358, 3.541, 18.086], [-9.696, 3.539, 18.086], [-3.013, 0.064, 18.091], [-6.356, 0.064, 18.084], [-1.339, 5.277, 18.131], [-4.688, 5.276, 18.132], [-8.03, -1.678, 18.13], [-1.339, 1.802, 18.132], [-4.69, 1.802, 18.133], [-8.032, 1.804, 18.13], [-1.34, 3.541, 19.227], [-4.69, 3.54, 19.229], [-8.027, 3.535, 19.227], [-1.34, 0.058, 19.227], [-4.691, 0.06, 19.227], [-8.027, 0.063, 19.225], [-1.338, 1.8, 20.311], [-4.698, 1.8, 20.316], [-8.022, 1.8, 20.322], [-1.337, 5.277, 20.322], [-4.686, 5.277, 20.324], [-8.009, -1.675, 20.315], [-3.017, 3.548, 20.363], [-6.359, 3.537, 20.379], [-9.698, 3.527, 20.361], [-3.016, 0.052, 20.361], [-6.358, 0.061, 20.377], [-9.697, 0.072, 20.361]]}, "structure_relaxed_in_r2scan": {"lattice_angstrom": [[0.0, 6.951, 0.0], [-10.033, -3.476, 0.0], [-3.359, 1.857, 36.08]], "species": ["Hf", "Hf", "Hf", "Hf", "Hf", "Hf", "H", "H", "H", "H", "H", "H", "H", "H", "H", "H", "H", "H", "Hf", "Hf", "Hf", "Hf", "Hf", "Hf", "Ge", "Ge", "Ge", "Ge", "Ge", "Ge", "Ge", "Ge", "Ge", "Ge", "Ge", "Ge", "Ge", "Ge", "Ge", "Ge", "Ge", "Ge", "Ge", "Ge", "Ge", "Ge", "Ge", "Ge", "Ge", "Ge", "Ge", "Ge", "Ge", "Ge", "Ge", "Ge", "Ge", "Ge", "Ge", "Ge", "Ge", "Ge", "Ge", "Ge", "Ge", "Ge", "Ge", "Ge", "Ge", "Ge", "Ge", "Ge", "Ge", "Ge", "Ge", "Ge", "Ge", "Ge", "Ge", "Ge", "Ge", "Ge", "Ge", "Ge", "Ge", "Ge", "Ge", "Ge", "Ge", "Ge", "Ge", "Ge", "Ge", "Ge", "Ge", "Ge", "Hf", "Hf", "Hf", "Hf", "Hf", "Hf", "H", "H", "H", "H", "H", "H", "H", "H", "H", "H", "H", "H", "Hf", "Hf", "Hf", "Hf", "Hf", "Hf", "H", "H", "H", "H", "H", "H", "H", "H", "H", "H", "H", "H", "Hf", "Hf", "Hf", "Hf", "Hf", "Hf", "H", "H", "H", "H", "H", "H", "H", "H", "H", "H", "H", "H", "Hf", "Hf", "Hf", "Hf", "Hf", "Hf", "H", "H", "H", "H", "H", "H", "H", "H", "H", "H", "H", "H"], "cartesian_positions_angstrom": [[-9.72, 3.412, -14.737], [-6.301, 3.414, -14.735], [-2.982, 3.419, -14.672], [-3.002, -0.059, -14.669], [-6.322, -0.049, -14.685], [-9.695, -0.056, -14.698], [-6.3, 1.689, -13.607], [-9.711, 1.685, -13.612], [-9.726, -1.8, -13.629], [-6.301, -1.806, -13.632], [-2.994, 1.682, -13.539], [-2.987, 5.153, -13.541], [-8.014, -0.05, -13.606], [-8.013, 3.402, -13.646], [-4.675, -0.053, -13.516], [-1.303, 3.418, -13.517], [-1.341, -0.062, -13.517], [-4.642, 3.405, -13.518], [-8.008, 1.72, -12.534], [-8.014, -1.843, -12.594], [-1.297, 5.148, -12.357], [-4.675, 1.666, -12.344], [-1.298, 1.689, -12.369], [-4.689, 5.15, -12.387], [-9.471, -0.079, -11.077], [-6.532, -0.09, -11.106], [-2.912, 3.412, -11.024], [-3.07, -0.078, -11.028], [-9.643, 3.42, -11.054], [-6.374, 3.428, -11.057], [-8.053, -0.061, -8.772], [-3.92, -0.029, -8.656], [-2.109, 3.449, -8.646], [-9.983, 3.452, -8.603], [-6.079, 3.45, -8.604], [-10.043, 1.117, -7.822], [-6.022, 1.108, -7.839], [-1.969, 1.142, -7.777], [-4.06, 4.617, -7.775], [-8.032, -2.321, -7.764], [-8.027, -2.317, -5.325], [-4.013, 4.634, -5.325], [-6.02, 1.158, -5.325], [0.0, 4.634, -5.325], [-2.007, 1.158, -5.325], [-6.02, -1.158, -4.506], [-2.007, 5.793, -4.506], [-4.013, 2.317, -4.506], [-8.027, 2.317, -4.506], [0.0, 2.317, -4.506], [-6.02, -1.158, -2.048], [-2.007, 5.793, -2.048], [-4.013, 2.317, -2.048], [-8.027, 2.317, -2.048], [0.0, 2.317, -2.048], [-4.013, 0.0, -1.229], [0.0, 6.951, -1.229], [-2.007, 3.476, -1.229], [-6.02, 3.476, -1.229], [-8.027, 0.0, -1.229], [-4.013, 0.0, 1.229], [0.0, 6.951, 1.229], [-2.007, 3.476, 1.229], [-6.02, 3.476, 1.229], [-8.027, 0.0, 1.229], [-2.007, 1.158, 2.048], [-8.027, -2.317, 2.048], [0.0, 4.634, 2.048], [-4.013, 4.634, 2.048], [-6.02, 1.158, 2.048], [-2.007, 1.158, 4.506], [-8.027, -2.317, 4.506], [0.0, 4.634, 4.506], [-4.013, 4.634, 4.506], [-6.02, 1.158, 4.506], [0.0, 2.317, 5.325], [-6.02, -1.158, 5.325], [-8.027, 2.317, 5.325], [-2.007, 5.793, 5.325], [-4.013, 2.317, 5.325], [-6.046, -1.148, 7.775], [-10.012, -1.15, 7.776], [-2.057, 5.82, 7.787], [-3.971, 2.345, 7.789], [-8.031, 2.388, 7.907], [-8.028, 0.022, 8.621], [-4.099, 0.029, 8.615], [-1.922, 3.507, 8.618], [-0.124, 0.044, 8.734], [-5.899, 3.525, 8.738], [-1.356, 3.542, 11.039], [-4.665, 0.065, 11.036], [-8.019, 0.049, 11.082], [-4.814, 3.553, 11.072], [-1.209, 0.089, 11.07], [-8.017, 3.564, 11.308], [-3.006, 1.806, 12.372], [-3.015, 5.28, 12.368], [-9.702, -1.638, 12.513], [-6.337, -1.65, 12.528], [-9.71, 1.786, 12.462], [-6.344, 1.771, 12.466], [-2.991, 0.066, 13.544], [-3.031, 3.544, 13.545], [-9.72, 0.084, 13.612], [-6.333, 0.074, 13.618], [-9.73, 3.539, 13.591], [-6.324, 3.527, 13.595], [-1.371, 1.812, 13.617], [-1.366, 5.272, 13.606], [-4.64, 5.288, 13.625], [-4.654, 1.797, 13.608], [-8.026, -1.634, 13.661], [-8.027, 1.766, 13.634], [-8.028, 3.535, 14.659], [-1.344, 0.063, 14.728], [-4.677, 3.538, 14.731], [-1.37, 3.541, 14.741], [-4.651, 0.072, 14.746], [-8.029, 0.07, 14.775], [-8.03, 1.826, 15.819], [-1.342, 5.28, 15.819], [-4.675, 5.277, 15.821], [-8.026, -1.695, 15.82], [-1.344, 1.8, 15.822], [-4.682, 1.807, 15.824], [-9.694, 3.54, 15.845], [-3.0, 0.065, 15.87], [-6.336, 0.066, 15.866], [-9.722, 0.067, 15.865], [-3.019, 3.54, 15.87], [-6.362, 3.538, 15.846], [-9.7, 1.807, 16.949], [-3.01, 5.277, 16.959], [-6.353, -1.678, 16.945], [-9.697, -1.676, 16.949], [-3.014, 1.802, 16.962], [-6.361, 1.805, 16.951], [-9.699, 0.067, 18.043], [-3.016, 3.542, 18.047], [-6.36, 3.54, 18.037], [-9.688, 3.538, 18.038], [-3.009, 0.061, 18.045], [-6.351, 0.063, 18.04], [-1.335, 5.275, 18.078], [-4.683, 5.275, 18.079], [-8.023, -1.679, 18.074], [-1.335, 1.802, 18.074], [-4.691, 1.802, 18.079], [-8.031, 1.806, 18.078], [-1.338, 3.541, 19.17], [-4.694, 3.54, 19.167], [-8.019, 3.537, 19.167], [-1.331, 0.061, 19.162], [-4.687, 0.06, 19.166], [-8.019, 0.065, 19.163], [-1.336, 1.797, 20.244], [-4.719, 1.8, 20.253], [-8.011, 1.8, 20.265], [-1.332, 5.278, 20.254], [-4.696, 5.275, 20.262], [-7.987, -1.675, 20.255], [-3.021, 3.542, 20.285], [-6.356, 3.536, 20.316], [-9.689, 3.529, 20.288], [-3.014, 0.056, 20.284], [-6.354, 0.063, 20.312], [-9.688, 0.069, 20.286]]}}, {"contact_face": "(001)", "contact_strains_percent": [4.0, -4.3], "area_angstrom2": 83.7, "formula": "H84Ge86Hf49", "electron_barrier_eV": 0.56, "hole_barrier_eV": 0.1, "interface_energy_J_per_m2": 0.7, "k_mesh": [4, 4, 1], "largest_force_eV_per_angstrom": 0.113, "relaxation_settled": true, "thickest_mixed_layer_angstrom": 0.0, "contact_atoms": 133, "contact_atoms_over_3.6_angstrom_from_the_semiconductors": 85, "structure_from_the_learned_potential": {"lattice_angstrom": [[-8.027, 0.0, 0.0], [2.007, -10.427, 0.0], [-3.688, -0.813, 38.08]], "species": ["H", "H", "H", "H", "H", "H", "H", "H", "H", "H", "H", "H", "H", "H", "Hf", "Hf", "Hf", "Hf", "Hf", "Hf", "Hf", "H", "H", "H", "H", "H", "H", "H", "H", "H", "H", "H", "H", "H", "H", "Hf", "Hf", "Hf", "Hf", "Hf", "Hf", "Hf", "Ge", "Ge", "Ge", "Ge", "Ge", "Ge", "Ge", "Ge", "Ge", "Ge", "Ge", "Ge", "Ge", "Ge", "Ge", "Ge", "Ge", "Ge", "Ge", "Ge", "Ge", "Ge", "Ge", "Ge", "Ge", "Ge", "Ge", "Ge", "Ge", "Ge", "Ge", "Ge", "Ge", "Ge", "Ge", "Ge", "Ge", "Ge", "Ge", "Ge", "Ge", "Ge", "Ge", "Ge", "Ge", "Ge", "Ge", "Ge", "Ge", "Ge", "Ge", "Ge", "Ge", "Ge", "Ge", "Ge", "Ge", "Ge", "Ge", "Ge", "Ge", "Ge", "Ge", "Ge", "Ge", "Ge", "Ge", "Ge", "Ge", "Ge", "Ge", "Ge", "Ge", "Ge", "Ge", "Ge", "Ge", "Ge", "Ge", "Ge", "Ge", "Ge", "Ge", "Ge", "Ge", "Ge", "Hf", "Hf", "Hf", "Hf", "Hf", "Hf", "Hf", "H", "H", "H", "H", "H", "H", "H", "H", "H", "H", "H", "H", "H", "H", "Hf", "Hf", "Hf", "Hf", "Hf", "Hf", "Hf", "H", "H", "H", "H", "H", "H", "H", "H", "H", "H", "H", "H", "H", "H", "Hf", "Hf", "Hf", "Hf", "Hf", "Hf", "Hf", "H", "H", "H", "H", "H", "H", "H", "H", "H", "H", "H", "H", "H", "H", "Hf", "Hf", "Hf", "Hf", "Hf", "Hf", "Hf", "H", "H", "H", "H", "H", "H", "H", "H", "H", "H", "H", "H", "H", "H", "Hf", "Hf", "Hf", "Hf", "Hf", "Hf", "Hf"], "cartesian_positions_angstrom": [[-3.391, -0.989, -15.764], [-6.55, -2.464, -15.764], [-3.111, -8.431, -15.761], [1.751, -9.909, -15.758], [-4.821, -5.44, -15.759], [-1.661, -3.964, -15.755], [0.046, -6.935, -15.747], [-5.843, -0.24, -15.754], [-0.958, -1.725, -15.746], [-4.094, -3.209, -15.75], [-0.668, -9.177, -15.736], [-5.556, -7.686, -15.736], [-2.37, -6.186, -15.734], [0.765, -4.696, -15.733], [-2.259, -9.935, -14.678], [-7.417, -0.976, -14.672], [-2.524, -2.479, -14.666], [-3.963, -6.936, -14.672], [-5.672, -3.944, -14.672], [0.893, -8.428, -14.631], [-0.802, -5.444, -14.63], [-0.702, -9.222, -13.574], [-2.393, -6.21, -13.562], [-0.954, -1.729, -13.548], [-5.846, -0.24, -13.553], [-3.395, -1.008, -13.54], [-3.124, -8.454, -13.555], [1.746, -9.942, -13.554], [-5.533, -7.655, -13.58], [-4.087, -3.219, -13.538], [0.794, -4.654, -13.568], [0.048, -6.933, -13.562], [-6.544, -2.446, -13.538], [-1.649, -3.941, -13.534], [-4.786, -5.414, -13.545], [-1.554, -7.736, -12.412], [-4.971, -1.727, -12.404], [-1.841, -0.268, -12.378], [-4.714, -9.161, -12.423], [-3.211, -4.716, -12.377], [-0.067, -3.188, -12.367], [-6.367, -6.142, -12.422], [0.877, -8.388, -11.23], [-0.747, -5.504, -11.184], [-3.958, -6.954, -11.057], [-7.436, -0.907, -11.027], [-2.271, -9.969, -11.03], [-2.476, -2.524, -11.014], [-5.652, -3.915, -11.022], [0.038, -6.9, -8.849], [-7.927, -0.088, -8.658], [-2.059, -3.363, -8.654], [-2.012, -10.339, -8.596], [-3.993, -6.94, -8.593], [-5.96, -3.535, -8.588], [0.065, -9.243, -7.86], [-1.98, -5.747, -7.836], [0.028, -2.37, -7.785], [-6.014, -5.826, -7.782], [-4.039, -2.244, -7.766], [-4.009, -9.242, -7.763], [0.0, -2.317, -5.325], [0.0, -9.268, -5.325], [-4.013, -2.317, -5.325], [-4.013, -9.268, -5.325], [-6.02, -5.793, -5.325], [-2.007, -5.793, -5.325], [-6.02, -1.158, -4.506], [-6.02, -8.11, -4.506], [-2.007, -1.158, -4.506], [-2.007, -8.11, -4.506], [-4.013, -4.634, -4.506], [0.0, -4.634, -4.506], [-6.02, -1.158, -2.048], [-6.02, -8.11, -2.048], [-2.007, -1.158, -2.048], [-2.007, -8.11, -2.048], [-4.013, -4.634, -2.048], [0.0, -4.634, -2.048], [-4.013, 0.0, -1.229], [-4.013, -6.951, -1.229], [0.0, 0.0, -1.229], [0.0, -6.951, -1.229], [-2.007, -3.476, -1.229], [-6.02, -3.476, -1.229], [-4.013, 0.0, 1.229], [-4.013, -6.951, 1.229], [0.0, 0.0, 1.229], [0.0, -6.951, 1.229], [-2.007, -3.476, 1.229], [-6.02, -3.476, 1.229], [0.0, -9.268, 2.048], [-2.007, -5.793, 2.048], [-4.013, -9.268, 2.048], [-6.02, -5.793, 2.048], [0.0, -2.317, 2.048], [-4.013, -2.317, 2.048], [0.0, -9.268, 4.506], [-2.007, -5.793, 4.506], [-4.013, -9.268, 4.506], [-6.02, -5.793, 4.506], [0.0, -2.317, 4.506], [-4.013, -2.317, 4.506], [-6.02, -8.11, 5.325], [0.0, -4.634, 5.325], [-2.007, -8.11, 5.325], [-4.013, -4.634, 5.325], [-6.02, -1.158, 5.325], [-2.007, -1.158, 5.325], [-6.037, -1.138, 7.774], [-6.014, -8.182, 7.762], [-4.016, -4.589, 7.781], [-2.054, -8.057, 7.792], [0.053, -4.694, 7.782], [-2.076, -1.203, 7.894], [-6.03, -3.432, 8.6], [-8.047, -0.065, 8.621], [-4.103, -6.877, 8.596], [0.038, -7.049, 8.603], [-2.117, -10.327, 8.737], [-1.946, -3.616, 8.73], [0.38, -7.683, 10.991], [-4.492, -6.303, 10.993], [-6.22, -3.293, 11.061], [-7.903, -0.264, 11.076], [-2.702, -9.318, 11.076], [-1.439, -4.692, 11.058], [-3.069, -1.786, 11.467], [-2.059, -6.997, 12.336], [-6.969, -5.506, 12.386], [-5.173, -8.474, 12.403], [-0.286, -9.895, 12.421], [-5.497, -1.062, 12.445], [-3.83, -4.095, 12.449], [-0.628, -2.506, 12.406], [-3.608, -7.74, 13.539], [-0.511, -6.25, 13.533], [-6.082, -6.993, 13.545], [-5.406, -4.822, 13.563], [1.277, -9.173, 13.561], [-1.193, -8.438, 13.564], [-4.339, -9.963, 13.575], [-3.918, -0.244, 13.581], [-7.086, -1.789, 13.57], [-2.933, -5.57, 13.571], [-2.203, -3.326, 13.58], [0.203, -4.03, 13.563], [-4.693, -2.587, 13.608], [-1.443, -0.99, 13.596], [-3.064, -1.79, 14.604], [-1.364, -4.778, 14.674], [-2.763, -9.23, 14.674], [0.375, -7.726, 14.684], [-4.508, -6.279, 14.688], [-7.929, -0.285, 14.686], [-6.242, -3.293, 14.689], [-1.198, -8.482, 15.758], [-2.928, -5.524, 15.759], [-6.08, -7.003, 15.77], [-4.637, -2.534, 15.741], [0.204, -4.034, 15.763], [-1.498, -1.044, 15.741], [-4.336, -9.97, 15.763], [-3.631, -7.751, 15.783], [-0.5, -6.257, 15.782], [-3.915, -0.308, 15.761], [1.236, -9.223, 15.774], [-5.371, -4.782, 15.776], [-2.22, -3.272, 15.76], [-7.085, -1.788, 15.774], [-0.642, -2.533, 16.847], [-5.498, -1.049, 16.846], [-0.343, -9.985, 16.845], [-6.946, -5.516, 16.867], [-3.79, -4.024, 16.845], [-5.214, -8.495, 16.866], [-2.067, -7.006, 16.867], [-7.082, -1.79, 17.94], [-3.925, -0.3, 17.94], [1.23, -9.238, 17.948], [-5.361, -4.772, 17.947], [-2.214, -3.28, 17.94], [-3.639, -7.75, 17.956], [-0.492, -6.261, 17.956], [-1.494, -1.044, 17.957], [-4.352, -9.988, 17.963], [-1.201, -8.498, 17.964], [0.222, -4.02, 17.962], [-4.643, -2.537, 17.955], [-6.078, -7.005, 17.97], [-2.929, -5.511, 17.963], [-7.942, -0.303, 19.044], [-2.781, -9.242, 19.05], [0.371, -7.752, 19.052], [-6.223, -3.281, 19.042], [-3.071, -1.791, 19.039], [-4.501, -6.261, 19.051], [-1.352, -4.77, 19.047], [-4.36, -9.982, 20.135], [-1.21, -8.49, 20.137], [-6.074, -7.008, 20.138], [-4.645, -2.536, 20.129], [-1.496, -1.044, 20.128], [-2.925, -5.516, 20.137], [0.231, -4.028, 20.129], [1.234, -9.242, 20.152], [-3.639, -7.751, 20.156], [-0.488, -6.259, 20.152], [-7.08, -1.793, 20.143], [-3.931, -0.304, 20.147], [-5.358, -4.77, 20.147], [-2.212, -3.279, 20.143], [-5.217, -8.496, 21.247], [-2.068, -7.004, 21.248], [-6.931, -5.517, 21.237], [-5.509, -1.047, 21.236], [-0.355, -9.983, 21.237], [-3.785, -4.027, 21.236], [-0.634, -2.538, 21.227]]}, "structure_relaxed_in_r2scan": {"lattice_angstrom": [[-8.027, 0.0, 0.0], [2.007, -10.427, 0.0], [-3.705, -0.81, 37.987]], "species": ["H", "H", "H", "H", "H", "H", "H", "H", "H", "H", "H", "H", "H", "H", "Hf", "Hf", "Hf", "Hf", "Hf", "Hf", "Hf", "H", "H", "H", "H", "H", "H", "H", "H", "H", "H", "H", "H", "H", "H", "Hf", "Hf", "Hf", "Hf", "Hf", "Hf", "Hf", "Ge", "Ge", "Ge", "Ge", "Ge", "Ge", "Ge", "Ge", "Ge", "Ge", "Ge", "Ge", "Ge", "Ge", "Ge", "Ge", "Ge", "Ge", "Ge", "Ge", "Ge", "Ge", "Ge", "Ge", "Ge", "Ge", "Ge", "Ge", "Ge", "Ge", "Ge", "Ge", "Ge", "Ge", "Ge", "Ge", "Ge", "Ge", "Ge", "Ge", "Ge", "Ge", "Ge", "Ge", "Ge", "Ge", "Ge", "Ge", "Ge", "Ge", "Ge", "Ge", "Ge", "Ge", "Ge", "Ge", "Ge", "Ge", "Ge", "Ge", "Ge", "Ge", "Ge", "Ge", "Ge", "Ge", "Ge", "Ge", "Ge", "Ge", "Ge", "Ge", "Ge", "Ge", "Ge", "Ge", "Ge", "Ge", "Ge", "Ge", "Ge", "Ge", "Ge", "Ge", "Ge", "Ge", "Hf", "Hf", "Hf", "Hf", "Hf", "Hf", "Hf", "H", "H", "H", "H", "H", "H", "H", "H", "H", "H", "H", "H", "H", "H", "Hf", "Hf", "Hf", "Hf", "Hf", "Hf", "Hf", "H", "H", "H", "H", "H", "H", "H", "H", "H", "H", "H", "H", "H", "H", "Hf", "Hf", "Hf", "Hf", "Hf", "Hf", "Hf", "H", "H", "H", "H", "H", "H", "H", "H", "H", "H", "H", "H", "H", "H", "Hf", "Hf", "Hf", "Hf", "Hf", "Hf", "Hf", "H", "H", "H", "H", "H", "H", "H", "H", "H", "H", "H", "H", "H", "H", "Hf", "Hf", "Hf", "Hf", "Hf", "Hf", "Hf"], "cartesian_positions_angstrom": [[-3.354, -1.002, -15.71], [-6.536, -2.453, -15.717], [-3.08, -8.45, -15.724], [1.78, -9.925, -15.711], [-4.793, -5.418, -15.727], [-1.637, -3.946, -15.715], [0.077, -6.941, -15.716], [-5.828, -0.245, -15.699], [-0.936, -1.726, -15.694], [-4.059, -3.203, -15.7], [-0.645, -9.192, -15.698], [-5.529, -7.684, -15.709], [-2.34, -6.182, -15.716], [0.797, -4.677, -15.706], [-2.222, -9.956, -14.633], [-7.401, -0.982, -14.609], [-2.488, -2.479, -14.598], [-3.925, -6.93, -14.675], [-5.647, -3.915, -14.636], [0.927, -8.44, -14.594], [-0.771, -5.436, -14.622], [-0.644, -9.225, -13.527], [-2.345, -6.203, -13.543], [-0.927, -1.737, -13.467], [-5.813, -0.242, -13.511], [-3.348, -1.01, -13.475], [-3.099, -8.444, -13.549], [1.766, -9.927, -13.508], [-5.492, -7.665, -13.575], [-4.062, -3.218, -13.49], [0.793, -4.658, -13.534], [0.078, -6.927, -13.552], [-6.537, -2.45, -13.481], [-1.606, -3.974, -13.488], [-4.732, -5.41, -13.55], [-1.513, -7.731, -12.454], [-4.944, -1.726, -12.354], [-1.791, -0.247, -12.302], [-4.672, -9.146, -12.43], [-3.179, -4.735, -12.373], [-0.051, -3.237, -12.301], [-6.318, -6.148, -12.506], [0.928, -8.309, -11.171], [-0.672, -5.597, -11.07], [-3.922, -6.952, -11.049], [-7.403, -0.897, -11.046], [-2.222, -9.929, -11.029], [-2.452, -2.553, -11.003], [-5.639, -3.964, -11.022], [0.008, -6.853, -8.797], [-7.916, -0.069, -8.691], [-2.061, -3.36, -8.643], [-2.003, -10.33, -8.599], [-3.997, -6.932, -8.59], [-5.956, -3.523, -8.601], [0.067, -9.219, -7.87], [-1.995, -5.744, -7.805], [0.026, -2.348, -7.794], [-6.017, -5.808, -7.78], [-4.037, -2.239, -7.766], [-4.004, -9.236, -7.767], [0.0, -2.317, -5.325], [0.0, -9.268, -5.325], [-4.013, -2.317, -5.325], [-4.013, -9.268, -5.325], [-6.02, -5.793, -5.325], [-2.007, -5.793, -5.325], [-6.02, -1.158, -4.506], [-6.02, -8.11, -4.506], [-2.007, -1.158, -4.506], [-2.007, -8.11, -4.506], [-4.013, -4.634, -4.506], [0.0, -4.634, -4.506], [-6.02, -1.158, -2.048], [-6.02, -8.11, -2.048], [-2.007, -1.158, -2.048], [-2.007, -8.11, -2.048], [-4.013, -4.634, -2.048], [0.0, -4.634, -2.048], [-4.013, 0.0, -1.229], [-4.013, -6.951, -1.229], [0.0, 0.0, -1.229], [0.0, -6.951, -1.229], [-2.007, -3.476, -1.229], [-6.02, -3.476, -1.229], [-4.013, 0.0, 1.229], [-4.013, -6.951, 1.229], [0.0, 0.0, 1.229], [0.0, -6.951, 1.229], [-2.007, -3.476, 1.229], [-6.02, -3.476, 1.229], [0.0, -9.268, 2.048], [-2.007, -5.793, 2.048], [-4.013, -9.268, 2.048], [-6.02, -5.793, 2.048], [0.0, -2.317, 2.048], [-4.013, -2.317, 2.048], [0.0, -9.268, 4.506], [-2.007, -5.793, 4.506], [-4.013, -9.268, 4.506], [-6.02, -5.793, 4.506], [0.0, -2.317, 4.506], [-4.013, -2.317, 4.506], [-6.02, -8.11, 5.325], [0.0, -4.634, 5.325], [-2.007, -8.11, 5.325], [-4.013, -4.634, 5.325], [-6.02, -1.158, 5.325], [-2.007, -1.158, 5.325], [-6.058, -1.146, 7.776], [-6.02, -8.171, 7.765], [-4.027, -4.598, 7.789], [-2.061, -8.059, 7.803], [0.039, -4.689, 7.782], [-2.107, -1.2, 7.914], [-6.041, -3.437, 8.606], [-8.07, -0.06, 8.608], [-4.119, -6.877, 8.632], [0.036, -7.046, 8.626], [-2.154, -10.331, 8.747], [-1.958, -3.617, 8.732], [0.357, -7.701, 11.018], [-4.515, -6.289, 11.036], [-6.258, -3.274, 11.055], [-7.914, -0.281, 11.056], [-2.728, -9.354, 11.067], [-1.463, -4.654, 11.038], [-3.101, -1.802, 11.254], [-2.076, -6.993, 12.29], [-6.978, -5.495, 12.382], [-5.191, -8.503, 12.401], [-0.312, -9.944, 12.4], [-5.507, -1.08, 12.486], [-3.846, -4.058, 12.459], [-0.653, -2.495, 12.425], [-3.605, -7.767, 13.51], [-0.535, -6.233, 13.499], [-6.088, -6.998, 13.514], [-5.408, -4.81, 13.551], [1.243, -9.199, 13.534], [-1.207, -8.458, 13.512], [-4.343, -9.983, 13.563], [-3.918, -0.272, 13.55], [-7.104, -1.794, 13.565], [-2.932, -5.55, 13.526], [-2.223, -3.3, 13.546], [0.194, -4.013, 13.544], [-4.686, -2.576, 13.591], [-1.47, -1.002, 13.562], [-3.07, -1.787, 14.588], [-1.376, -4.777, 14.646], [-2.758, -9.225, 14.651], [0.362, -7.716, 14.639], [-4.504, -6.292, 14.65], [-7.941, -0.274, 14.677], [-6.245, -3.304, 14.689], [-1.196, -8.476, 15.731], [-2.933, -5.531, 15.732], [-6.085, -7.004, 15.733], [-4.64, -2.542, 15.725], [0.191, -4.037, 15.737], [-1.505, -1.035, 15.722], [-4.335, -9.968, 15.736], [-3.627, -7.748, 15.752], [-0.506, -6.258, 15.746], [-3.916, -0.302, 15.736], [1.224, -9.21, 15.744], [-5.364, -4.796, 15.749], [-2.223, -3.274, 15.734], [-7.089, -1.787, 15.75], [-0.645, -2.529, 16.827], [-5.498, -1.048, 16.824], [-0.344, -9.973, 16.831], [-6.95, -5.52, 16.841], [-3.787, -4.033, 16.829], [-5.211, -8.491, 16.839], [-2.063, -7.004, 16.854], [-7.084, -1.788, 17.904], [-3.924, -0.3, 17.904], [1.23, -9.23, 17.916], [-5.358, -4.779, 17.909], [-2.216, -3.274, 17.905], [-3.636, -7.753, 17.92], [-0.492, -6.255, 17.924], [-1.497, -1.039, 17.921], [-4.35, -9.986, 17.927], [-1.198, -8.491, 17.938], [0.221, -4.019, 17.923], [-4.637, -2.536, 17.917], [-6.077, -7.005, 17.932], [-2.925, -5.511, 17.934], [-7.941, -0.302, 19.005], [-2.777, -9.24, 19.014], [0.377, -7.744, 19.024], [-6.218, -3.281, 18.994], [-3.069, -1.785, 19.001], [-4.496, -6.262, 19.014], [-1.346, -4.758, 19.013], [-4.353, -9.99, 20.09], [-1.206, -8.49, 20.097], [-6.065, -7.006, 20.096], [-4.643, -2.533, 20.08], [-1.492, -1.044, 20.09], [-2.92, -5.507, 20.091], [0.238, -4.015, 20.088], [1.237, -9.243, 20.11], [-3.631, -7.75, 20.114], [-0.48, -6.246, 20.11], [-7.074, -1.795, 20.1], [-3.928, -0.3, 20.107], [-5.347, -4.764, 20.099], [-2.206, -3.267, 20.103], [-5.205, -8.502, 21.189], [-2.057, -6.991, 21.189], [-6.916, -5.502, 21.176], [-5.5, -1.052, 21.179], [-0.347, -9.984, 21.187], [-3.778, -4.014, 21.172], [-0.626, -2.531, 21.186]]}}, {"contact_face": "(101)", "contact_strains_percent": [2.5, -5.2], "area_angstrom2": 83.7, "formula": "H88Ge96Hf45", "electron_barrier_eV": 0.52, "hole_barrier_eV": 0.14, "interface_energy_J_per_m2": 1.05, "k_mesh": [4, 4, 1], "largest_force_eV_per_angstrom": 0.046, "relaxation_settled": true, "thickest_mixed_layer_angstrom": 0.0, "contact_atoms": 133, "contact_atoms_over_3.6_angstrom_from_the_semiconductors": 89, "structure_from_the_learned_potential": {"lattice_angstrom": [[-4.013, -6.951, 0.0], [8.027, -6.951, 0.0], [-0.535, 2.558, 40.248]], "species": ["H", "H", "H", "H", "H", "H", "H", "H", "H", "H", "H", "H", "H", "H", "H", "H", "H", "H", "Hf", "Hf", "Hf", "Hf", "Hf", "Hf", "Hf", "Hf", "Hf", "H", "H", "H", "H", "H", "H", "H", "H", "Ge", "Ge", "Ge", "Ge", "Ge", "Ge", "Ge", "Ge", "Ge", "Ge", "Ge", "Ge", "Ge", "Ge", "Ge", "Ge", "Ge", "Ge", "Ge", "Ge", "Ge", "Ge", "Ge", "Ge", "Ge", "Ge", "Ge", "Ge", "Ge", "Ge", "Ge", "Ge", "Ge", "Ge", "Ge", "Ge", "Ge", "Ge", "Ge", "Ge", "Ge", "Ge", "Ge", "Ge", "Ge", "Ge", "Ge", "Ge", "Ge", "Ge", "Ge", "Ge", "Ge", "Ge", "Ge", "Ge", "Ge", "Ge", "Ge", "Ge", "Ge", "Ge", "Ge", "Ge", "Ge", "Ge", "Ge", "Ge", "Ge", "Ge", "Ge", "Ge", "Ge", "Ge", "Ge", "Ge", "Ge", "Ge", "Ge", "Ge", "Ge", "Ge", "Ge", "Ge", "Ge", "Ge", "Ge", "Ge", "Ge", "Ge", "Ge", "Ge", "Ge", "Ge", "Ge", "Ge", "H", "H", "H", "H", "H", "H", "H", "H", "Hf", "Hf", "Hf", "Hf", "Hf", "Hf", "Hf", "Hf", "Hf", "H", "H", "H", "H", "H", "H", "H", "H", "H", "H", "H", "H", "H", "H", "H", "H", "H", "H", "Hf", "Hf", "Hf", "Hf", "Hf", "Hf", "Hf", "Hf", "Hf", "H", "H", "H", "H", "H", "H", "H", "H", "H", "H", "H", "H", "H", "H", "H", "H", "H", "H", "Hf", "Hf", "Hf", "Hf", "Hf", "Hf", "Hf", "Hf", "Hf", "H", "H", "H", "H", "H", "H", "H", "H", "H", "H", "H", "H", "H", "H", "H", "H", "H", "H", "Hf", "Hf", "Hf", "Hf", "Hf", "Hf", "Hf", "Hf", "Hf"], "cartesian_positions_angstrom": [[-0.721, -4.871, -16.714], [1.94, -7.217, -16.683], [-1.191, -7.959, -16.688], [4.168, -12.572, -16.67], [-0.282, -1.766, -16.631], [4.62, -9.506, -16.611], [2.391, -4.107, -16.609], [5.067, -6.425, -16.568], [1.487, -10.288, -16.549], [-1.853, -6.109, -15.374], [1.289, -5.432, -15.346], [0.75, -8.562, -15.326], [3.424, -10.749, -15.307], [1.664, -2.298, -15.342], [3.925, -7.766, -15.315], [-1.364, -3.05, -15.325], [4.337, -4.67, -15.276], [6.998, -6.901, -15.267], [2.056, -7.235, -14.633], [4.315, -12.453, -14.622], [-0.507, -4.796, -14.633], [-1.093, -7.881, -14.629], [-0.13, -1.642, -14.588], [4.817, -9.5, -14.568], [2.515, -4.06, -14.535], [5.148, -6.408, -14.501], [1.546, -10.269, -14.432], [-2.911, -7.187, -14.038], [2.979, -8.961, -14.007], [3.256, -5.881, -13.968], [-2.307, -4.276, -13.969], [0.234, -6.575, -13.968], [0.663, -3.384, -13.947], [2.449, -12.031, -13.906], [-0.293, -9.576, -13.887], [6.041, -8.16, -12.172], [4.118, -4.602, -11.998], [4.056, -11.446, -11.975], [1.863, -8.049, -11.966], [-1.979, -8.238, -11.969], [-0.048, -4.734, -11.919], [4.024, -6.973, -11.215], [-3.993, -6.939, -11.231], [1.989, -3.58, -11.081], [2.04, -10.352, -11.059], [-1.956, -3.448, -11.033], [-0.089, -6.982, -10.949], [4.048, -6.943, -8.698], [8.021, -6.948, -8.71], [2.024, -3.517, -8.619], [2.02, -10.413, -8.598], [6.027, -10.39, -8.585], [-0.025, -6.97, -8.532], [6.038, -5.798, -7.806], [0.026, -2.3, -7.802], [2.028, -5.828, -7.793], [-2.038, -5.78, -7.791], [4.023, -9.232, -7.787], [-0.006, -9.292, -7.77], [0.0, -2.317, -5.325], [6.02, -5.793, -5.325], [0.0, -9.268, -5.325], [-2.007, -5.793, -5.325], [4.013, -9.268, -5.325], [2.007, -5.793, -5.325], [-2.007, -8.11, -4.506], [4.013, -11.585, -4.506], [2.007, -8.11, -4.506], [0.0, -4.634, -4.506], [6.02, -8.11, -4.506], [4.013, -4.634, -4.506], [-2.007, -8.11, -2.048], [4.013, -11.585, -2.048], [2.007, -8.11, -2.048], [0.0, -4.634, -2.048], [6.02, -8.11, -2.048], [4.013, -4.634, -2.048], [0.0, -6.951, -1.229], [-2.007, -3.476, -1.229], [4.013, -6.951, -1.229], [2.007, -3.476, -1.229], [0.0, 0.0, -1.229], [2.007, -10.427, -1.229], [0.0, -6.951, 1.229], [6.02, -10.427, 1.229], [4.013, -6.951, 1.229], [2.007, -3.476, 1.229], [8.027, -6.951, 1.229], [2.007, -10.427, 1.229], [2.007, -5.793, 2.048], [0.0, -2.317, 2.048], [6.02, -5.793, 2.048], [0.0, -9.268, 2.048], [-2.007, -5.793, 2.048], [4.013, -9.268, 2.048], [2.007, -5.793, 4.506], [0.0, -2.317, 4.506], [6.02, -5.793, 4.506], [0.0, -9.268, 4.506], [-2.007, -5.793, 4.506], [4.013, -9.268, 4.506], [4.013, -4.634, 5.325], [-2.007, -8.11, 5.325], [4.013, -11.585, 5.325], [2.007, -8.11, 5.325], [0.0, -4.634, 5.325], [6.02, -8.11, 5.325], [-2.004, -8.088, 7.77], [6.007, -8.145, 7.786], [-0.023, -4.597, 7.792], [4.039, -4.646, 7.792], [1.977, -8.127, 7.8], [3.992, -11.578, 7.806], [2.028, -3.457, 8.539], [4.001, -6.988, 8.581], [8.011, -6.963, 8.595], [-0.021, -6.909, 8.612], [5.983, -10.434, 8.696], [2.007, -10.431, 8.71], [2.088, -3.444, 10.957], [3.951, -6.975, 11.027], [0.005, -6.848, 11.069], [7.986, -7.016, 11.056], [6.008, -10.398, 11.21], [1.976, -10.438, 11.23], [2.036, -5.7, 11.918], [-0.034, -9.136, 11.967], [5.965, -5.937, 11.973], [0.135, -2.366, 11.966], [-2.117, -5.817, 11.994], [3.984, -9.217, 12.162], [-1.742, -7.802, 13.886], [3.553, -12.293, 13.899], [1.306, -7.032, 13.95], [1.742, -3.852, 13.963], [4.292, -6.15, 13.963], [7.022, -8.424, 13.994], [-1.279, -4.545, 13.968], [0.875, -10.188, 14.045], [-3.586, -7.112, 14.407], [2.108, -8.776, 14.565], [-0.54, -6.362, 14.528], [4.859, -10.964, 14.501], [5.189, -7.873, 14.558], [3.071, -2.546, 14.619], [5.695, -4.919, 14.608], [2.49, -5.627, 14.623], [-0.077, -3.191, 14.625], [3.004, -10.466, 15.26], [3.34, -7.374, 15.321], [-2.37, -5.758, 15.27], [0.31, -8.127, 15.338], [6.581, -6.625, 15.304], [1.221, -1.859, 15.324], [0.688, -4.993, 15.344], [6.076, -9.606, 15.318], [3.832, -4.312, 15.374], [-3.543, -7.078, 16.54], [4.916, -10.939, 16.565], [2.236, -8.646, 16.616], [-0.435, -6.306, 16.602], [5.362, -7.859, 16.604], [-0.868, -9.403, 16.68], [1.8, -11.742, 16.659], [0.014, -3.194, 16.676], [2.676, -5.541, 16.708], [1.299, -1.846, 17.37], [-2.272, -5.731, 17.32], [6.187, -9.592, 17.361], [3.97, -4.197, 17.411], [0.406, -8.046, 17.382], [0.839, -4.954, 17.393], [6.663, -6.517, 17.344], [3.081, -10.373, 17.342], [3.519, -7.286, 17.378], [-0.538, -1.289, 18.064], [3.931, -12.105, 18.052], [4.362, -9.018, 18.066], [2.131, -3.592, 18.101], [-1.426, -7.446, 18.078], [-1.0, -4.375, 18.069], [4.824, -5.942, 18.091], [1.258, -9.785, 18.098], [1.69, -6.696, 18.101], [1.426, -1.8, 19.408], [-2.145, -5.669, 19.38], [6.327, -9.527, 19.396], [4.106, -4.116, 19.438], [0.539, -7.982, 19.424], [0.985, -4.889, 19.424], [6.774, -6.439, 19.391], [3.204, -10.299, 19.39], [3.658, -7.206, 19.415], [-0.416, -1.221, 20.106], [4.044, -12.035, 20.098], [4.488, -8.945, 20.11], [2.269, -3.533, 20.138], [-1.303, -7.4, 20.12], [-0.862, -4.316, 20.104], [4.945, -5.856, 20.129], [1.377, -9.716, 20.141], [1.822, -6.628, 20.135], [5.78, -7.596, 20.827], [2.222, -11.455, 20.852], [2.664, -8.364, 20.852], [0.426, -2.961, 20.82], [-3.14, -6.82, 20.819], [5.332, -10.685, 20.806], [3.111, -5.275, 20.849], [-0.456, -9.133, 20.864], [-0.014, -6.05, 20.836], [-0.273, -1.158, 22.142], [4.173, -11.971, 22.144], [4.621, -8.864, 22.151], [2.419, -3.479, 22.176], [-1.17, -7.359, 22.165], [-0.713, -4.26, 22.143], [5.082, -5.787, 22.176], [1.5, -9.651, 22.191], [1.956, -6.564, 22.182], [5.922, -7.52, 22.861], [2.346, -11.382, 22.896], [2.78, -8.289, 22.896], [0.576, -2.899, 22.848], [-3.004, -6.759, 22.857], [5.471, -10.607, 22.83], [3.256, -5.212, 22.882], [-0.327, -9.074, 22.921], [0.116, -6.006, 22.87]]}, "structure_relaxed_in_r2scan": {"lattice_angstrom": [[-4.013, -6.951, 0.0], [8.027, -6.951, 0.0], [-0.523, 2.69, 40.143]], "species": ["H", "H", "H", "H", "H", "H", "H", "H", "H", "H", "H", "H", "H", "H", "H", "H", "H", "H", "Hf", "Hf", "Hf", "Hf", "Hf", "Hf", "Hf", "Hf", "Hf", "H", "H", "H", "H", "H", "H", "H", "H", "Ge", "Ge", "Ge", "Ge", "Ge", "Ge", "Ge", "Ge", "Ge", "Ge", "Ge", "Ge", "Ge", "Ge", "Ge", "Ge", "Ge", "Ge", "Ge", "Ge", "Ge", "Ge", "Ge", "Ge", "Ge", "Ge", "Ge", "Ge", "Ge", "Ge", "Ge", "Ge", "Ge", "Ge", "Ge", "Ge", "Ge", "Ge", "Ge", "Ge", "Ge", "Ge", "Ge", "Ge", "Ge", "Ge", "Ge", "Ge", "Ge", "Ge", "Ge", "Ge", "Ge", "Ge", "Ge", "Ge", "Ge", "Ge", "Ge", "Ge", "Ge", "Ge", "Ge", "Ge", "Ge", "Ge", "Ge", "Ge", "Ge", "Ge", "Ge", "Ge", "Ge", "Ge", "Ge", "Ge", "Ge", "Ge", "Ge", "Ge", "Ge", "Ge", "Ge", "Ge", "Ge", "Ge", "Ge", "Ge", "Ge", "Ge", "Ge", "Ge", "Ge", "Ge", "Ge", "Ge", "H", "H", "H", "H", "H", "H", "H", "H", "Hf", "Hf", "Hf", "Hf", "Hf", "Hf", "Hf", "Hf", "Hf", "H", "H", "H", "H", "H", "H", "H", "H", "H", "H", "H", "H", "H", "H", "H", "H", "H", "H", "Hf", "Hf", "Hf", "Hf", "Hf", "Hf", "Hf", "Hf", "Hf", "H", "H", "H", "H", "H", "H", "H", "H", "H", "H", "H", "H", "H", "H", "H", "H", "H", "H", "Hf", "Hf", "Hf", "Hf", "Hf", "Hf", "Hf", "Hf", "Hf", "H", "H", "H", "H", "H", "H", "H", "H", "H", "H", "H", "H", "H", "H", "H", "H", "H", "H", "Hf", "Hf", "Hf", "Hf", "Hf", "Hf", "Hf", "Hf", "Hf"], "cartesian_positions_angstrom": [[-0.716, -4.916, -16.688], [1.964, -7.246, -16.642], [-1.174, -8.001, -16.616], [4.177, -12.607, -16.618], [-0.273, -1.79, -16.569], [4.644, -9.52, -16.557], [2.404, -4.133, -16.526], [5.083, -6.447, -16.504], [1.508, -10.311, -16.47], [-1.87, -6.107, -15.331], [1.304, -5.408, -15.283], [0.749, -8.564, -15.267], [3.418, -10.739, -15.255], [1.682, -2.293, -15.277], [3.924, -7.767, -15.282], [-1.367, -3.027, -15.286], [4.328, -4.639, -15.217], [6.978, -6.901, -15.201], [2.051, -7.217, -14.626], [4.328, -12.444, -14.603], [-0.514, -4.777, -14.629], [-1.078, -7.85, -14.587], [-0.12, -1.622, -14.563], [4.824, -9.483, -14.543], [2.512, -4.045, -14.442], [5.114, -6.392, -14.453], [1.561, -10.262, -14.35], [-2.912, -7.157, -13.968], [2.982, -8.941, -13.995], [3.218, -5.902, -13.871], [-2.305, -4.262, -13.948], [0.243, -6.552, -13.968], [0.633, -3.38, -13.929], [2.445, -12.066, -13.849], [-0.291, -9.559, -13.833], [6.043, -8.147, -12.233], [4.116, -4.603, -11.999], [4.063, -11.391, -11.986], [1.866, -8.041, -11.976], [-2.035, -8.293, -11.969], [-0.075, -4.765, -11.932], [4.028, -6.98, -11.213], [-4.018, -6.94, -11.247], [1.949, -3.616, -11.06], [2.036, -10.342, -11.05], [-1.946, -3.431, -11.029], [-0.1, -7.011, -10.966], [4.048, -6.923, -8.681], [8.02, -6.935, -8.701], [2.015, -3.526, -8.6], [2.016, -10.394, -8.584], [6.014, -10.374, -8.583], [-0.052, -6.979, -8.541], [6.036, -5.779, -7.806], [0.018, -2.297, -7.807], [2.003, -5.835, -7.799], [-2.039, -5.764, -7.796], [4.019, -9.219, -7.785], [-0.017, -9.292, -7.767], [0.0, -2.317, -5.325], [6.02, -5.793, -5.325], [0.0, -9.268, -5.325], [-2.007, -5.793, -5.325], [4.013, -9.268, -5.325], [2.007, -5.793, -5.325], [-2.007, -8.11, -4.506], [4.013, -11.585, -4.506], [2.007, -8.11, -4.506], [0.0, -4.634, -4.506], [6.02, -8.11, -4.506], [4.013, -4.634, -4.506], [-2.007, -8.11, -2.048], [4.013, -11.585, -2.048], [2.007, -8.11, -2.048], [0.0, -4.634, -2.048], [6.02, -8.11, -2.048], [4.013, -4.634, -2.048], [0.0, -6.951, -1.229], [-2.007, -3.476, -1.229], [4.013, -6.951, -1.229], [2.007, -3.476, -1.229], [0.0, 0.0, -1.229], [2.007, -10.427, -1.229], [0.0, -6.951, 1.229], [6.02, -10.427, 1.229], [4.013, -6.951, 1.229], [2.007, -3.476, 1.229], [8.027, -6.951, 1.229], [2.007, -10.427, 1.229], [2.007, -5.793, 2.048], [0.0, -2.317, 2.048], [6.02, -5.793, 2.048], [0.0, -9.268, 2.048], [-2.007, -5.793, 2.048], [4.013, -9.268, 2.048], [2.007, -5.793, 4.506], [0.0, -2.317, 4.506], [6.02, -5.793, 4.506], [0.0, -9.268, 4.506], [-2.007, -5.793, 4.506], [4.013, -9.268, 4.506], [4.013, -4.634, 5.325], [-2.007, -8.11, 5.325], [4.013, -11.585, 5.325], [2.007, -8.11, 5.325], [0.0, -4.634, 5.325], [6.02, -8.11, 5.325], [-1.997, -8.09, 7.771], [6.008, -8.164, 7.788], [-0.001, -4.594, 7.804], [4.04, -4.663, 7.8], [1.982, -8.132, 7.809], [3.993, -11.602, 7.811], [2.054, -3.45, 8.554], [4.013, -7.007, 8.585], [8.009, -6.989, 8.591], [-0.016, -6.904, 8.606], [5.981, -10.46, 8.691], [2.008, -10.444, 8.706], [2.098, -3.426, 10.985], [3.941, -7.007, 11.03], [0.048, -6.818, 11.071], [7.983, -7.045, 11.061], [5.994, -10.41, 11.23], [2.003, -10.448, 11.258], [2.076, -5.676, 11.946], [0.022, -9.091, 11.986], [5.952, -5.997, 11.997], [0.128, -2.394, 11.996], [-2.124, -5.84, 12.016], [3.979, -9.24, 12.247], [-1.747, -7.855, 13.852], [3.546, -12.3, 13.874], [1.339, -7.079, 13.944], [1.73, -3.915, 13.99], [4.284, -6.204, 13.969], [7.02, -8.476, 14.022], [-1.247, -4.56, 13.901], [0.873, -10.265, 13.979], [-3.598, -7.155, 14.37], [2.096, -8.844, 14.571], [-0.538, -6.422, 14.469], [4.888, -11.023, 14.48], [5.178, -7.935, 14.569], [3.058, -2.616, 14.6], [5.678, -4.972, 14.622], [2.49, -5.687, 14.647], [-0.075, -3.248, 14.648], [3.019, -10.515, 15.226], [3.338, -7.442, 15.31], [-2.358, -5.828, 15.244], [0.294, -8.176, 15.301], [6.58, -6.679, 15.282], [1.227, -1.904, 15.29], [0.67, -5.06, 15.31], [6.077, -9.653, 15.311], [3.845, -4.36, 15.356], [-3.563, -7.119, 16.495], [4.9, -10.982, 16.531], [2.229, -8.689, 16.588], [-0.446, -6.346, 16.553], [5.34, -7.91, 16.586], [-0.88, -9.431, 16.636], [1.794, -11.775, 16.644], [-0.006, -3.235, 16.666], [2.673, -5.566, 16.712], [1.283, -1.888, 17.337], [-2.284, -5.78, 17.279], [6.174, -9.649, 17.35], [3.963, -4.226, 17.387], [0.393, -8.07, 17.34], [0.827, -5.0, 17.365], [6.646, -6.563, 17.322], [3.075, -10.417, 17.31], [3.508, -7.316, 17.35], [-0.547, -1.329, 18.033], [3.921, -12.143, 18.018], [4.35, -9.049, 18.047], [2.123, -3.626, 18.07], [-1.429, -7.483, 18.038], [-1.012, -4.422, 18.046], [4.817, -5.97, 18.068], [1.259, -9.804, 18.072], [1.68, -6.727, 18.073], [1.426, -1.783, 19.372], [-2.15, -5.658, 19.335], [6.326, -9.516, 19.369], [4.113, -4.093, 19.406], [0.539, -7.963, 19.381], [0.987, -4.868, 19.393], [6.77, -6.424, 19.354], [3.199, -10.284, 19.353], [3.658, -7.186, 19.383], [-0.409, -1.199, 20.076], [4.049, -12.014, 20.064], [4.498, -8.925, 20.075], [2.279, -3.503, 20.102], [-1.296, -7.376, 20.087], [-0.857, -4.298, 20.074], [4.951, -5.827, 20.102], [1.385, -9.688, 20.113], [1.831, -6.603, 20.1], [5.792, -7.566, 20.792], [2.237, -11.418, 20.823], [2.68, -8.327, 20.822], [0.436, -2.933, 20.782], [-3.129, -6.789, 20.793], [5.337, -10.659, 20.769], [3.124, -5.236, 20.806], [-0.44, -9.093, 20.841], [-0.003, -6.018, 20.801], [-0.251, -1.068, 22.101], [4.184, -11.893, 22.101], [4.639, -8.777, 22.107], [2.444, -3.372, 22.13], [-1.153, -7.263, 22.136], [-0.692, -4.169, 22.104], [5.106, -5.697, 22.128], [1.522, -9.552, 22.158], [1.98, -6.466, 22.142], [5.948, -7.429, 22.821], [2.368, -11.277, 22.864], [2.813, -8.18, 22.852], [0.605, -2.792, 22.805], [-2.975, -6.674, 22.831], [5.494, -10.518, 22.785], [3.286, -5.094, 22.823], [-0.298, -8.963, 22.896], [0.151, -5.904, 22.832]]}}], "notes_on_the_results": {"notes": ["the search could add or remove atoms at the chemical potentials given, as if from a reservoir, and the interface energy includes what that gained; had the two crystals been their only source, with pure elements left over, the same cells would give 1.21 J/m², or less if those elements reacted in turn", "the learned potential has this contact's own cell up to 5% from r²SCAN's, so its choice of cells, and the strain energy that the interface energy rests on, are less sure"]}, "run_times": ["structure search with the learned potential PET-MAD, 8 runs (157 to 252 atoms): 640 to 1,506 s each on 16 vCPUs (AMD EPYC, Intel Xeon).", "r²SCAN relaxation in our DFT code (252 atoms): 326 s on 60 vCPUs (AMD EPYC).", "r²SCAN single point in our DFT code (252 atoms): 831 s on 60 vCPUs (Intel Xeon).", "r²SCAN relaxation in our DFT code, 3 runs (168 to 229 atoms): 191 to 679 s each on 16 vCPUs (AMD EPYC, Intel Xeon).", "r²SCAN single point in our DFT code (168 atoms): 382 s on 16 vCPUs (AMD EPYC).", "r²SCAN single point in our DFT code, 2 runs (219 to 229 atoms): 238 to 375 s each on 60 vCPUs (AMD EPYC, Intel Xeon)."]}